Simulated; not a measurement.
{"formula": "LaYRh2", "space_group": "P4/mmm", "property": "plasma frequency and Fermi velocity", "method": {"name": "r²SCAN", "program": "The DFT code and BoltzTraP2 26.3.1", "known_error": "In our tests on 28 metals, its plasma frequencies missed the measured ones by 13% in the median and were mostly too high, most of all in the magnets Fe and FeSn, at 1.7 and 2.6 times the measured."}, "caution": "Some of these results are doubtful; see the notes after them.", "structure": {"cell": {"a": 3.466, "c": 7.126}, "sites": [["La", "1a", 0, 0, 0], ["Y", "1b", 0, 0, 0.5], ["Rh", "2h", 0.5, 0.5, 0.266]], "relaxed_in": "r²SCAN", "starting_structure": "a calculated one from the Alexandria database"}, "values": {"plasma_frequency_eV": null, "rms_fermi_velocity_1e5_m_per_s": null, "resistivity_times_mean_free_path_1e-16_ohm_m2": null}, "ground_state": {"method": "r²SCAN", "program": "dft", "energy_above_hull_meV_per_atom": 95, "magnetic_order": "none"}, "notes_on_the_results": {"notes": ["The sums over the Fermi surface are at 300 K, without spin–orbit coupling. The plasma frequency is Drude's, unscreened. All electrons are taken to have one mean free path λ, which isn't calculated. Correlations that make electrons heavier are left out. The figures below failed a check, so they are only a guide, and aren't given as values.", "The plasma frequency is 3.92 eV in the ab plane and 3.45 along c, with a root mean square of 3.77. The root-mean-square velocity is 4.32 × 10⁵ m/s. On their own k-mesh, these sums have 0.62 states per eV and atom at the Fermi level.", "The resistivity times λ is 15.5 × 10⁻¹⁶ Ω m² in the ab plane and 25.1 along c, with a harmonic mean of 17.8.", "These figures aren't quite converged: between the two densest k-meshes that were used, the lowest, the middle and the highest plasma frequency differ by 0.01, 0.29 and 0.29 eV, and their root mean square by 5%.", "These figures fail our check of the slopes at some points, where the interpolated ones are about 7% too shallow."]}, "run_times": {"this_property": ["r²SCAN single point with band energies, 8 runs (4 atoms, 512 k-points): from 11 s (bands at 105 k-points) to 21 s (bands at 525 k-points) on 4 vCPUs (Intel Xeon), summing to 2.2 min.", "r²SCAN single point with band energies, 8 runs (4 atoms, 512 k-points): from 6 s (bands at 1,445 k-points) to 17 s (bands at 2,002 k-points) on 16 vCPUs, summing to 71 s.", "BoltzTraP2, band interpolation and Boltzmann transport, 4 runs (4 atoms, 4 bands): from 8 s (228 irreducible k-points) to 22 s (1,445 irreducible k-points) on 4 vCPUs (AMD EPYC), summing to 50 s.", "BoltzTraP2, band interpolation and Boltzmann transport, 2 runs (4 atoms, 4 bands): 59 s (3,610 irreducible k-points) and 7.6 min (10,013 irreducible k-points) on 32 vCPUs (AMD EPYC).", "Together these used 5.1 vCPU-hours."]}}